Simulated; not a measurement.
{"formula": "LaIr3B2", "space_group": "P6/mmm", "property": "electron–phonon coupling and superconductivity", "method": {"name": "Harmonic phonons and their coupling to the electrons by linear response in r²SCAN, without spin–orbit coupling, and then the isotropic Eliashberg equations, with an assumed μ* of 0.13, the conventional value (arXiv:cond-mat/9604124), which we take at the phonons' root mean square energy", "program": "dft", "known_error": "In our tests on 39 superconductors it gave 0.3 to 5.5 times the measured transition temperature, and typically 1.3 times, on 20 its λ was typically 1.5 times the value inferred from experiment, and a few metals that hardly superconduct, or don't, got transitions of up to 12 K."}, "notes": ["The mesh of phonons stands for a supercell 11 Å wide. The electrons' smearing of 0.4 eV, with which the phonons were calculated, can hide a weak charge-density wave. For the sums over the Fermi surface, the phonons and their coupling were interpolated onto a much denser mesh.", "Spin–orbit coupling is left out, which may matter with Ir.", "Our own script gets the gap at 0 K, which is Δ and not 2Δ, from the isotropic transition by Mitrović's fit, the coherence length from that gap, and the penetration depth from λ and the plasma energy, as means over directions for a crystal without defects."], "values": {"electron_phonon_coupling_lambda": 0.86, "lambda_by_the_element_that_moves": {"La": 0.1, "Ir": 0.66, "B": 0.1}, "three_lowest_branches_share_of_lambda_percent": 72, "most_strongly_coupled_share_of_the_zone_that_gives_half_of_lambda_percent": 22, "superconducting_temperature_K": 4.0, "superconducting_temperature_at_other_mu_star_K": {"0.10": 5.0, "0.16": 3.2}, "superconducting_temperature_anisotropic_K": 5.3, "superconducting_temperature_by_mcmillans_formula_K": 4.5, "superconducting_temperature_by_allen_and_dynes_formula_K": 4.8, "superconducting_gap_meV": 0.64, "gap_spread_percent": 100, "london_penetration_depth_nm": 68, "coherence_length_nm": 92, "sommerfeld_coefficient_with_phonon_enhancement_mJ_per_K2_per_mol_of_formula_units": 8.0, "states_of_both_spins_at_fermi_level_per_eV_per_atom": 0.3, "plasma_energy_eV": 4.0, "root_mean_square_fermi_speed_1e6_m_per_s": 0.52, "coupling_weighted_logarithmic_mean_phonon_energy_meV": 8.8, "coupling_weighted_root_mean_square_phonon_energy_meV": 20, "lambda_times_mean_square_phonon_energy_meV2": 340, "phonon_energy_below_which_half_of_lambda_lies_meV": 7.4, "highest_phonon_energy_meV": 85}, "structure": {"cell": {"a": 5.567, "c": 3.104}, "sites": [["La", "1a", 0, 0, 0], ["Ir", "3g", 0.5, 0, 0.5], ["B", "2c", "1/3", "2/3", 0]], "relaxed_in": "r²SCAN", "starting_structure": "a measured one from the Crystallography Open Database"}, "measured": ["The measured superconducting critical temperature is 1.65 K (quoted by Buzea and Yamashita, arXiv:cond-mat/0108265, 2001)."], "ground_state": {"method": "r²SCAN", "program": "dft", "energy_above_hull_meV_per_atom": 41, "magnetic_order": "none"}, "notes_on_the_results": {"notes": ["The anisotropic transition temperature is from equations that let the gap vary over the Fermi surface, and follow the density of states away from the Fermi level. At a quarter of that temperature, the middle 90% of the states at the Fermi level have gaps of 0.43 to 1.18 meV, a spread of 102% of their mean.", "With an eighth of the points on the mesh for the Fermi surface, λ comes out within 1%, and the transition within 0.1 K. The full mesh's density of states is within 3% of the converged one. The phonons' own mesh wasn't refined."]}, "run_times": {"this_property": ["r²SCAN single point, 2 runs (6 atoms): 3 s (128 k-points) and 9 s (1,296 k-points) on 4 vCPUs.", "r²SCAN relaxation (6 atoms, 588 k-points, 5 steps): 14 s on 4 vCPUs (AMD EPYC).", "r²SCAN relaxation (6 atoms, 1,296 k-points, 6 steps): 6 s on 16 vCPUs (AMD EPYC).", "r²SCAN DFPT electron–phonon coupling with its ground state, Boltzmann resistivity and Eliashberg equations (6 atoms, 432 k-points, 16-point q-mesh, 8,192-point fine k- and q-mesh): 8.4 min on 16 vCPUs (AMD EPYC).", "Together these used 2.3 vCPU-hours."]}}